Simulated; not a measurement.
{"material": "amorphous Ti₀.₈Ca₀.₂O₁.₈ on Si", "family": "amorphous insulators on silicon, germanium and other cubic channels", "design": {"channel": "Si", "host": "Ti", "guest": "Ca", "share": 0.2, "nitrogen": 0}, "what": "one periodic stack of amorphous Ti₀.₈Ca₀.₂O₁.₈ and Si(001), with two interfaces", "formula": "Ca8Ti32O88Si88", "method": "A stack is periodic, with two abrupt interfaces on Si(001), and has no native oxide, interlayer, hydrogen or fixed charge. The insulator has just enough extra anions to take the electrons of the faces' cut bonds. The insulator was melted and quenched between the faces by the learned potential PET-MAD, with every mass set to 25 u, under restraints that keep the channel whole, its back bonds free of anions, the anions apart and the film unpolarised. Then r²SCAN relaxed it for up to about eight steps at one k-point, with the channel's inner planes held, and lined up the two sides by the potentials at their atoms. The insulator's edges are medians over 6 cells of the glass alone, which PET-MAD quenched and r²SCAN relaxed. They are from PBE0 with 1/ε∞ of exact exchange, in one snapshot of PET-MAD's zero-point and 300 K vibrations. The channel's edges are HSE06's at r²SCAN's lattice, with the valence edge raised as spin–orbit coupling raises r²SCAN's. The code is our DFT code, but for the channel's lattice and spin–orbit shift and the glass's ε∞, which are VASP's.", "check_against_measurements": {"summary": "This method failed its check, against internal photoemission from one group on 12 channels and photoemission from seven groups on silicon. Between channels, a change in the insulator's conduction edge over the channel's valence edge was 0.68 eV off (root mean square), where 0.5 was allowed and predicting no change gives 0.70. A change of insulator was 0.69 eV off for electrons, against 0.64, and 0.87 for holes, against 0.92. Without silica, both were about twice as far off as predicting no change. Against internal photoemission, the conduction edges of insulators other than silica lay 0.5 eV too low on silicon, on average, and 0.5 eV too high on germanium. Barriers for holes were 0.7 eV too high on average, and Al₂O₃'s and HfO₂'s on silicon 0.9 to 2.3 eV too high. Nine of the alloy channels weren't compared, SiGe among them. The channel's gap, which the barrier for electrons subtracts, is unchecked, as are the density, the permittivity and the bonds.", "properties": {}}, "caveats": ["The potential feels no long-range field, and it sets where the ions near the interface end up, and so the interface's dipole. Melting eight pairs again in r²SCAN moved their mean barriers by up to 0.7 eV, and the standard errors leave that out.", "A stack has a gap if r²SCAN gives it over 0.3 eV at its one k-point. The others are averaged in, and the mean is unsound if they are the majority.", "By our own rule, a cell is partly crystallised if its cations' strongest Bragg peak is over half a perfect crystal's. Glassy ones have 0.15 to 0.4 of it, and some lie between.", "The hybrid's gaps of these glasses can miss those of real films by about 2 eV either way. Silica's is 9.9 eV against a measured 8.9 (Afanas'ev and Stesmans, 2000)."], "against_photoemission": "This very pair wasn't compared. In the check's TiO₂ on Si, the barrier for holes is 1.13 eV above one group's measured value. This design may miss by another amount.", "this_stack": {"electron_barrier_ev": 0.756, "hole_barrier_ev": 3.052, "r2scan_gap_at_one_k_point_ev": 0.535}, "mean_of_all_stacks": {"electron_barrier_ev": 0.418, "hole_barrier_ev": 3.389, "percent_with_a_gap": 70.0}, "partly_crystallised": false, "strongest_bragg_peak_of_the_cations": 0.303, "mean_atom_of_the_channel_faces": {"bonds_to_insulator_anions": 2.0, "bonds_to_insulator_cations": 0.062, "bonds_along_the_face": 0.0, "share_with_under_four_bonds": 0.0}, "largest_force_left_ev_angstrom": 0.042, "quench_ps": 14.4, "structure_from_learned_potential": {"lattice_angstrom": [[10.88, 0.0, 0.0], [0.0, 10.88, 0.0], [0.0, 0.0, 30.121]], "sites_fractional": [["Si", 0.0235, 0.0249, 0.4516], ["Si", 0.2292, 0.2294, 0.4521], ["Si", 0.0101, 0.5237, 0.4479], ["Si", 0.2297, 0.7144, 0.4527], ["Si", 0.5197, 0.0157, 0.452], ["Si", 0.7302, 0.2237, 0.4563], ["Si", 0.5078, 0.525, 0.4556], ["Si", 0.719, 0.7292, 0.4524], ["Si", 0.1221, 0.3744, 0.4073], ["Si", 0.3744, 0.1237, 0.4078], ["Si", 0.1297, 0.8735, 0.4103], ["Si", 0.3721, 0.62, 0.4049], ["Si", 0.6213, 0.3742, 0.4132], ["Si", 0.8742, 0.126, 0.4078], ["Si", 0.621, 0.8733, 0.406], ["Si", 0.8692, 0.6329, 0.4056], ["Si", 0.9974, 0.2506, 0.3617], ["Si", 0.2517, 0.997, 0.3625], ["Si", 0.0004, 0.7552, 0.3622], ["Si", 0.248, 0.4948, 0.3608], ["Si", 0.4997, 0.2525, 0.3635], ["Si", 0.7508, 0.9984, 0.362], ["Si", 0.4962, 0.7494, 0.361], ["Si", 0.7468, 0.4966, 0.3635], ["Si", 0.125, 0.125, 0.316], ["Si", 0.375, 0.375, 0.316], ["Si", 0.125, 0.625, 0.316], ["Si", 0.375, 0.875, 0.316], ["Si", 0.625, 0.125, 0.316], ["Si", 0.875, 0.375, 0.316], ["Si", 0.625, 0.625, 0.316], ["Si", 0.875, 0.875, 0.316], ["Si", 0.0, 0.0, 0.2709], ["Si", 0.25, 0.25, 0.2709], ["Si", 0.0, 0.5, 0.2709], ["Si", 0.25, 0.75, 0.2709], ["Si", 0.5, 0.0, 0.2709], ["Si", 0.75, 0.25, 0.2709], ["Si", 0.5, 0.5, 0.2709], ["Si", 0.75, 0.75, 0.2709], ["Si", 0.125, 0.375, 0.2257], ["Si", 0.375, 0.125, 0.2257], ["Si", 0.125, 0.875, 0.2257], ["Si", 0.375, 0.625, 0.2257], ["Si", 0.625, 0.375, 0.2257], ["Si", 0.875, 0.125, 0.2257], ["Si", 0.625, 0.875, 0.2257], ["Si", 0.875, 0.625, 0.2257], ["Si", 0.0, 0.25, 0.1806], ["Si", 0.25, 0.0, 0.1806], ["Si", 0.0, 0.75, 0.1806], ["Si", 0.25, 0.5, 0.1806], ["Si", 0.5, 0.25, 0.1806], ["Si", 0.75, 0.0, 0.1806], ["Si", 0.5, 0.75, 0.1806], ["Si", 0.75, 0.5, 0.1806], ["Si", 0.125, 0.125, 0.1354], ["Si", 0.375, 0.375, 0.1354], ["Si", 0.125, 0.625, 0.1354], ["Si", 0.375, 0.875, 0.1354], ["Si", 0.625, 0.125, 0.1354], ["Si", 0.875, 0.375, 0.1354], ["Si", 0.625, 0.625, 0.1354], ["Si", 0.875, 0.875, 0.1354], ["Si", 0.9988, 0.0012, 0.0935], ["Si", 0.2462, 0.2559, 0.0923], ["Si", 0.9999, 0.4966, 0.0868], ["Si", 0.2525, 0.743, 0.0923], ["Si", 0.5059, 0.0008, 0.0904], ["Si", 0.749, 0.2529, 0.0885], ["Si", 0.4983, 0.5038, 0.0876], ["Si", 0.7463, 0.7472, 0.0852], ["Si", 0.1329, 0.3727, 0.0407], ["Si", 0.3754, 0.1318, 0.0518], ["Si", 0.1207, 0.8668, 0.0531], ["Si", 0.3684, 0.6294, 0.041], ["Si", 0.6153, 0.3701, 0.0419], ["Si", 0.8924, 0.1351, 0.0468], ["Si", 0.6224, 0.8866, 0.0382], ["Si", 0.8647, 0.6042, 0.0386], ["Si", 0.0555, 0.2061, 0.9982], ["Si", 0.2524, 0.9953, 0.0148], ["Si", 0.9817, 0.7623, 0.0072], ["Si", 0.2662, 0.4828, 0.992], ["Si", 0.4664, 0.2613, 0.9987], ["Si", 0.7898, 0.9998, 0.0009], ["Si", 0.4537, 0.7935, 0.9985], ["Si", 0.7502, 0.4549, 0.9889], ["Ti", 0.918, 0.0887, 0.8162], ["Ca", 0.999, 0.2447, 0.6204], ["O", 0.5813, 0.8083, 0.7038], ["O", 0.3271, 0.0538, 0.6704], ["O", 0.0362, 0.7654, 0.9571], ["O", 0.4253, 0.962, 0.5919], ["O", 0.0955, 0.9636, 0.9082], ["O", 0.7982, 0.5275, 0.5717], ["O", 0.3501, 0.9033, 0.988], ["O", 0.9472, 0.8223, 0.5707], ["Ti", 0.4913, 0.7982, 0.7494], ["Ti", 0.8158, 0.545, 0.8952], ["O", 0.473, 0.6291, 0.7707], ["Ti", 0.8494, 0.2199, 0.9231], ["O", 0.5275, 0.4105, 0.7332], ["O", 0.0924, 0.8602, 0.7136], ["Ti", 0.7376, 0.855, 0.8438], ["O", 0.215, 0.5246, 0.9432], ["O", 0.1377, 0.7115, 0.8744], ["O", 0.3726, 0.4586, 0.5828], ["O", 0.0223, 0.0766, 0.5792], ["Ca", 0.4866, 0.7101, 0.6482], ["O", 0.9454, 0.578, 0.8483], ["O", 0.7402, 0.5621, 0.7798], ["O", 0.3459, 0.4216, 0.7943], ["O", 0.1612, 0.8914, 0.6255], ["O", 0.6167, 0.7779, 0.8023], ["Ti", 0.3158, 0.1896, 0.7148], ["O", 0.4777, 0.6237, 0.8644], ["O", 0.1525, 0.3881, 0.6399], ["O", 0.4274, 0.7233, 0.5724], ["Ti", 0.2965, 0.0118, 0.7896], ["O", 0.3706, 0.2801, 0.8726], ["O", 0.9384, 0.2774, 0.7083], ["O", 0.2676, 0.0476, 0.8468], ["O", 0.8332, 0.051, 0.95], ["O", 0.5638, 0.1782, 0.8255], ["Ca", 0.7662, 0.3771, 0.7374], ["O", 0.9401, 0.1797, 0.8713], ["O", 0.6942, 0.2037, 0.8987], ["O", 0.7827, 0.2608, 0.5054], ["Ti", 0.3777, 0.883, 0.5421], ["O", 0.2236, 0.9336, 0.5362], ["O", 0.1593, 0.0946, 0.9897], ["O", 0.9237, 0.4706, 0.4864], ["O", 0.339, 0.7674, 0.7113], ["Ti", 0.3757, 0.511, 0.746], ["O", 0.4671, 0.9513, 0.4966], ["O", 0.9628, 0.9662, 0.4961], ["Ti", 0.8436, 0.906, 0.5325], ["O", 0.8154, 0.3287, 0.9711], ["O", 0.9489, 0.0297, 0.7557], ["O", 0.7689, 0.0109, 0.8292], ["Ti", 0.6827, 0.1843, 0.5638], ["O", 0.3811, 0.3836, 0.98], ["O", 0.0236, 0.689, 0.7563], ["O", 0.3437, 0.2084, 0.5817], ["O", 0.2155, 0.5623, 0.7438], ["Ti", 0.6063, 0.6115, 0.8155], ["Ti", 0.0179, 0.869, 0.774], ["Ca", 0.9888, 0.6121, 0.5983], ["O", 0.1904, 0.861, 0.7971], ["O", 0.2966, 0.2844, 0.4954], ["Ca", 0.0544, 0.4575, 0.7063], ["O", 0.423, 0.2565, 0.6699], ["O", 0.3761, 0.5149, 0.6759], ["O", 0.3733, 0.1801, 0.7726], ["Ti", 0.8676, 0.4007, 0.5391], ["O", 0.1435, 0.6264, 0.6626], ["O", 0.8257, 0.3855, 0.874], ["Ti", 0.4253, 0.1145, 0.6203], ["O", 0.0429, 0.2227, 0.7974], ["O", 0.0227, 0.2363, 0.9472], ["O", 0.5023, 0.1851, 0.9562], ["O", 0.8089, 0.2585, 0.8007], ["O", 0.4915, 0.7305, 0.9517], ["O", 0.1988, 0.6045, 0.5769], ["O", 0.438, 0.9382, 0.7785], ["Ti", 0.4316, 0.2941, 0.8184], ["Ti", 0.1793, 0.8736, 0.8632], ["O", 0.7458, 0.0283, 0.5519], ["O", 0.8783, 0.8752, 0.9953], ["Ti", 0.3986, 0.3247, 0.5418], ["Ca", 0.4738, 0.4488, 0.9073], ["Ti", 0.9663, 0.3599, 0.8259], ["O", 0.0181, 0.961, 0.8303], ["O", 0.0047, 0.3963, 0.5668], ["Ti", 0.2512, 0.5045, 0.6294], ["O", 0.3383, 0.8527, 0.8861], ["O", 0.3082, 0.7297, 0.4991], ["Ti", 0.1825, 0.7066, 0.7139], ["O", 0.9524, 0.5532, 0.9307], ["O", 0.0617, 0.0975, 0.6725], ["Ti", 0.0915, 0.5597, 0.897], ["O", 0.5977, 0.8889, 0.8823], ["O", 0.0944, 0.405, 0.8658], ["O", 0.1857, 0.2863, 0.7204], ["O", 0.1185, 0.6179, 0.4666], ["Ti", 0.1697, 0.9764, 0.6767], ["O", 0.7174, 0.6524, 0.8631], ["O", 0.6965, 0.5195, 0.9433], ["O", 0.868, 0.7957, 0.8001], ["Ti", 0.5256, 0.3966, 0.6742], ["Ti", 0.3408, 0.6068, 0.5449], ["Ti", 0.0862, 0.9357, 0.5732], ["Ti", 0.954, 0.901, 0.9306], ["Ti", 0.7504, 0.4532, 0.6277], ["O", 0.2023, 0.0581, 0.7392], ["Ti", 0.6885, 0.2759, 0.8428], ["O", 0.6824, 0.3361, 0.6698], ["O", 0.6014, 0.5319, 0.6397], ["O", 0.6161, 0.6263, 0.467], ["Ti", 0.042, 0.1736, 0.7311], ["O", 0.1232, 0.1297, 0.4666], ["O", 0.5526, 0.2734, 0.5372], ["Ca", 0.5036, 0.0854, 0.8914], ["O", 0.7644, 0.7939, 0.4982], ["O", 0.5783, 0.4102, 0.8374], ["O", 0.9549, 0.4527, 0.7759], ["O", 0.8781, 0.5048, 0.6589], ["Ca", 0.1555, 0.1963, 0.8849], ["O", 0.79, 0.2944, 0.5909], ["O", 0.6282, 0.1138, 0.4656], ["O", 0.4323, 0.4965, 0.502], ["Ti", 0.9002, 0.6241, 0.7925], ["O", 0.8544, 0.8378, 0.8919], ["O", 0.5881, 0.1447, 0.6112], ["Ti", 0.479, 0.7712, 0.8924]]}, "structure_after_r2scan": {"lattice_angstrom": [[10.88, 0.0, 0.0], [0.0, 10.88, 0.0], [0.0, 0.0, 30.121]], "sites_fractional": [["Si", 0.0251, 0.0262, 0.4503], ["Si", 0.2306, 0.2297, 0.4508], ["Si", 0.0112, 0.5232, 0.4463], ["Si", 0.2294, 0.7139, 0.4516], ["Si", 0.5202, 0.0151, 0.451], ["Si", 0.7306, 0.222, 0.4551], ["Si", 0.51, 0.5254, 0.4542], ["Si", 0.7203, 0.7287, 0.4506], ["Si", 0.1237, 0.3744, 0.4068], ["Si", 0.3753, 0.1236, 0.4075], ["Si", 0.1302, 0.8738, 0.4101], ["Si", 0.3728, 0.6207, 0.4045], ["Si", 0.6223, 0.3735, 0.4129], ["Si", 0.8749, 0.1259, 0.4071], ["Si", 0.6213, 0.8732, 0.4055], ["Si", 0.8704, 0.6325, 0.4047], ["Si", 0.9984, 0.2508, 0.3612], ["Si", 0.252, 0.9973, 0.3621], ["Si", 0.0012, 0.7554, 0.3617], ["Si", 0.2486, 0.4955, 0.3603], ["Si", 0.5003, 0.2522, 0.363], ["Si", 0.751, 0.9985, 0.3615], ["Si", 0.4968, 0.7496, 0.3604], ["Si", 0.7469, 0.4966, 0.3629], ["Si", 0.125, 0.125, 0.316], ["Si", 0.375, 0.375, 0.316], ["Si", 0.125, 0.625, 0.316], ["Si", 0.375, 0.875, 0.316], ["Si", 0.625, 0.125, 0.316], ["Si", 0.875, 0.375, 0.316], ["Si", 0.625, 0.625, 0.316], ["Si", 0.875, 0.875, 0.316], ["Si", 0.0, 0.0, 0.2709], ["Si", 0.25, 0.25, 0.2709], ["Si", 0.0, 0.5, 0.2709], ["Si", 0.25, 0.75, 0.2709], ["Si", 0.5, 0.0, 0.2709], ["Si", 0.75, 0.25, 0.2709], ["Si", 0.5, 0.5, 0.2709], ["Si", 0.75, 0.75, 0.2709], ["Si", 0.125, 0.375, 0.2257], ["Si", 0.375, 0.125, 0.2257], ["Si", 0.125, 0.875, 0.2257], ["Si", 0.375, 0.625, 0.2257], ["Si", 0.625, 0.375, 0.2257], ["Si", 0.875, 0.125, 0.2257], ["Si", 0.625, 0.875, 0.2257], ["Si", 0.875, 0.625, 0.2257], ["Si", 0.0, 0.25, 0.1806], ["Si", 0.25, 0.0, 0.1806], ["Si", 0.0, 0.75, 0.1806], ["Si", 0.25, 0.5, 0.1806], ["Si", 0.5, 0.25, 0.1806], ["Si", 0.75, 0.0, 0.1806], ["Si", 0.5, 0.75, 0.1806], ["Si", 0.75, 0.5, 0.1806], ["Si", 0.125, 0.125, 0.1354], ["Si", 0.375, 0.375, 0.1354], ["Si", 0.125, 0.625, 0.1354], ["Si", 0.375, 0.875, 0.1354], ["Si", 0.625, 0.125, 0.1354], ["Si", 0.875, 0.375, 0.1354], ["Si", 0.625, 0.625, 0.1354], ["Si", 0.875, 0.875, 0.1354], ["Si", 0.9989, 0.0008, 0.0934], ["Si", 0.2483, 0.2545, 0.0918], ["Si", 1.0, 0.4955, 0.0872], ["Si", 0.2519, 0.7442, 0.0926], ["Si", 0.5064, 0.0009, 0.0902], ["Si", 0.7502, 0.2527, 0.0887], ["Si", 0.4976, 0.5046, 0.0878], ["Si", 0.7473, 0.7464, 0.085], ["Si", 0.132, 0.3722, 0.041], ["Si", 0.377, 0.1308, 0.0505], ["Si", 0.1217, 0.8679, 0.0529], ["Si", 0.3676, 0.6318, 0.0413], ["Si", 0.6158, 0.3709, 0.0423], ["Si", 0.8927, 0.1342, 0.0464], ["Si", 0.6234, 0.8859, 0.038], ["Si", 0.8667, 0.6028, 0.0382], ["Si", 0.0568, 0.2046, 0.9987], ["Si", 0.2526, 0.9949, 0.0138], ["Si", 0.9847, 0.761, 0.0075], ["Si", 0.2647, 0.4857, 0.9935], ["Si", 0.467, 0.266, 0.9987], ["Si", 0.7937, 0.9972, 0.0008], ["Si", 0.4537, 0.7949, 0.9989], ["Si", 0.751, 0.4546, 0.9896], ["Ti", 0.9216, 0.0827, 0.8165], ["Ca", 0.0005, 0.243, 0.6196], ["O", 0.5873, 0.7994, 0.7041], ["O", 0.3231, 0.0557, 0.6688], ["O", 0.0394, 0.7638, 0.9572], ["O", 0.4267, 0.9616, 0.592], ["O", 0.1006, 0.9593, 0.9078], ["O", 0.8052, 0.5259, 0.5702], ["O", 0.3509, 0.9044, 0.9862], ["O", 0.9502, 0.8217, 0.569], ["Ti", 0.4974, 0.7918, 0.7499], ["Ti", 0.8191, 0.5408, 0.8959], ["O", 0.4757, 0.6248, 0.7728], ["Ti", 0.8541, 0.2215, 0.9234], ["O", 0.5401, 0.4192, 0.7299], ["O", 0.0969, 0.8554, 0.7138], ["Ti", 0.7417, 0.8495, 0.8452], ["O", 0.2138, 0.5236, 0.9438], ["O", 0.1395, 0.7076, 0.8737], ["O", 0.3755, 0.4581, 0.5816], ["O", 0.0277, 0.0756, 0.5788], ["Ca", 0.4918, 0.7083, 0.647], ["O", 0.949, 0.5729, 0.8492], ["O", 0.7427, 0.5574, 0.7805], ["O", 0.3548, 0.4098, 0.7881], ["O", 0.161, 0.8869, 0.6254], ["O", 0.6186, 0.773, 0.8033], ["Ti", 0.3186, 0.1868, 0.7142], ["O", 0.4864, 0.6134, 0.8663], ["O", 0.1535, 0.3872, 0.6389], ["O", 0.4292, 0.7232, 0.5716], ["Ti", 0.2993, 0.0075, 0.7886], ["O", 0.3666, 0.2786, 0.8713], ["O", 0.9392, 0.2752, 0.7084], ["O", 0.2685, 0.0425, 0.8459], ["O", 0.838, 0.0485, 0.9498], ["O", 0.5626, 0.1694, 0.8266], ["Ca", 0.7665, 0.3734, 0.737], ["O", 0.9469, 0.1799, 0.8701], ["O", 0.7004, 0.1924, 0.8977], ["O", 0.785, 0.2578, 0.5043], ["Ti", 0.3791, 0.8824, 0.5417], ["O", 0.2253, 0.9327, 0.5355], ["O", 0.161, 0.0942, 0.9875], ["O", 0.9246, 0.4699, 0.4849], ["O", 0.3465, 0.7541, 0.7117], ["Ti", 0.3821, 0.5114, 0.7432], ["O", 0.4677, 0.9506, 0.4961], ["O", 0.9644, 0.9685, 0.4954], ["Ti", 0.846, 0.9051, 0.5309], ["O", 0.8134, 0.3268, 0.9707], ["O", 0.9527, 0.0243, 0.7564], ["O", 0.773, 0.0052, 0.8293], ["Ti", 0.6857, 0.1837, 0.5622], ["O", 0.3801, 0.3886, 0.9819], ["O", 0.0273, 0.6837, 0.7568], ["O", 0.3479, 0.2089, 0.581], ["O", 0.219, 0.5554, 0.743], ["Ti", 0.6086, 0.6065, 0.8164], ["Ti", 0.0217, 0.8629, 0.7742], ["Ca", 0.993, 0.6105, 0.5965], ["O", 0.1936, 0.8556, 0.7963], ["O", 0.2978, 0.2853, 0.4945], ["Ca", 0.0577, 0.4538, 0.7061], ["O", 0.4283, 0.2537, 0.671], ["O", 0.3806, 0.5129, 0.6737], ["O", 0.3762, 0.1726, 0.7719], ["Ti", 0.8722, 0.3972, 0.5371], ["O", 0.1476, 0.6244, 0.6624], ["O", 0.8284, 0.3796, 0.875], ["Ti", 0.4278, 0.1146, 0.6194], ["O", 0.0442, 0.2187, 0.7962], ["O", 0.0227, 0.2358, 0.9473], ["O", 0.5031, 0.2088, 0.9519], ["O", 0.8093, 0.2529, 0.8004], ["O", 0.4922, 0.7305, 0.9521], ["O", 0.2011, 0.6026, 0.5765], ["O", 0.4398, 0.9335, 0.7757], ["Ti", 0.4342, 0.2879, 0.8184], ["Ti", 0.1835, 0.8692, 0.8627], ["O", 0.7489, 0.0274, 0.5516], ["O", 0.8799, 0.8715, 0.9946], ["Ti", 0.4019, 0.3252, 0.5402], ["Ca", 0.4797, 0.4325, 0.9103], ["Ti", 0.9704, 0.3535, 0.8269], ["O", 0.0209, 0.9541, 0.8305], ["O", 0.0097, 0.3893, 0.5644], ["Ti", 0.2538, 0.5027, 0.628], ["O", 0.3446, 0.8448, 0.8832], ["O", 0.3074, 0.7286, 0.4987], ["Ti", 0.1863, 0.7015, 0.7141], ["O", 0.9552, 0.5487, 0.9312], ["O", 0.0564, 0.0921, 0.6727], ["Ti", 0.0943, 0.556, 0.8972], ["O", 0.6031, 0.8831, 0.8832], ["O", 0.0974, 0.4001, 0.8662], ["O", 0.185, 0.2804, 0.7189], ["O", 0.1185, 0.6176, 0.4657], ["Ti", 0.1678, 0.9744, 0.6761], ["O", 0.7237, 0.6492, 0.8629], ["O", 0.6984, 0.5172, 0.9431], ["O", 0.8708, 0.7898, 0.8], ["Ti", 0.5329, 0.3951, 0.6718], ["Ti", 0.3437, 0.6063, 0.5437], ["Ti", 0.0886, 0.9337, 0.5727], ["Ti", 0.9584, 0.899, 0.931], ["Ti", 0.7561, 0.4528, 0.6254], ["O", 0.2044, 0.0538, 0.7386], ["Ti", 0.69, 0.2671, 0.8427], ["O", 0.6882, 0.3343, 0.6675], ["O", 0.6069, 0.5314, 0.6375], ["O", 0.6178, 0.6263, 0.4662], ["Ti", 0.0428, 0.1708, 0.7311], ["O", 0.124, 0.1311, 0.4658], ["O", 0.5561, 0.2752, 0.5352], ["Ca", 0.5128, 0.0799, 0.8936], ["O", 0.7677, 0.7938, 0.4964], ["O", 0.5794, 0.4006, 0.8367], ["O", 0.9565, 0.4477, 0.7765], ["O", 0.8855, 0.5018, 0.6563], ["Ca", 0.1602, 0.1893, 0.8875], ["O", 0.7928, 0.2937, 0.5895], ["O", 0.6292, 0.1124, 0.4653], ["O", 0.4352, 0.4961, 0.5011], ["Ti", 0.9031, 0.6183, 0.7934], ["O", 0.8592, 0.8339, 0.8921], ["O", 0.5904, 0.1459, 0.6099], ["Ti", 0.4841, 0.7637, 0.8927]]}, "definitions": "The barrier for holes is the channel's valence edge less the insulator's, and that for electrons is the insulator's conduction edge less the channel's. By our own rule, the glass's valence edge passes over one filled level for every 20 anions, which in oxides usually puts it 0.2 to 0.7 eV under the highest, and with nitrogen can put it further. Its conduction edge passes over up to as many empty levels that are spread over fewer than ten atoms.", "run_times": ["r²SCAN and HSE06 on the channel's crystal in our DFT code (8 atoms): 26 s on 16 vCPUs (Intel Xeon).", "melt, quench and vibrations of the glass with PET-MAD, 6 runs (112 atoms): 832 to 1,968 s each on 4 vCPUs (AMD EPYC, Intel Xeon).", "r²SCAN relaxation of the glass in our DFT code, 6 runs (112 atoms): 443 to 1,408 s each on 16 vCPUs (Intel Xeon).", "levels of the glass in our DFT code, once with HSE06 and twice with dielectric-dependent PBE0, 6 runs (112 atoms): 625 to 1,072 s each on 16 vCPUs (Intel Xeon).", "melt and quench of the insulator on the channel with PET-MAD, 10 runs (216 atoms): 428 to 1,258 s each on 16 vCPUs (AMD EPYC, Intel Xeon).", "r²SCAN relaxation of the stack in our DFT code, 10 runs (216 atoms): 122 to 504 s each on 16 vCPUs (AMD EPYC, Intel Xeon)."]}